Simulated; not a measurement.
{"formula": "AlN", "space_group": "F-43m", "property": "Seebeck coefficient against doping and temperature", "of": {"carriers": "electrons"}, "method": {"name": "Boltzmann equation at a constant relaxation time, on HSE06's bands with spin–orbit coupling, as our own script fitted them to its levels and r²SCAN's", "program": "The DFT code and BoltzTraP2 26.3.1"}, "notes": ["BoltzTraP2 interpolated the bands from 266 k-points that symmetry leaves distinct, and misses further points near the edges by about 1 meV.", "Each mass is that of one parabolic band with as many electrons and the same conductivity or Seebeck coefficient.", "While one sign of carrier conducts, the coefficient depends on how the relaxation time changes with energy, and not on its length. The second set of values has scattering in proportion to the density of states, which in doped crystals missed measurements by more, nearly always falling short, and sometimes had the wrong sign.", "The highest power factor is sought among the dopings of 10¹⁷ to 10²¹ per cm³ that give the coefficient the carriers' own sign, and leave the Fermi level within 0.5 eV of the gap.", "Doping only moves the Fermi level in the static crystal's bands, which is crude at 10²¹ per cm³. Phonon drag and polarons are left out, and whether the crystal can be so doped or so heated isn't calculated.", "The remaining notes are on the crystal's structure and ground state.", "The gap in r²SCAN is typically 20 to 30% too narrow, by our tests."], "caution": "Some of these results are doubtful; see the notes after them.", "values": {"net_doping_per_cm3": [1e+18, 1e+19, 1e+20, 1e+21], "seebeck_coefficient_microvolt_per_K": {"300 K": [-460, -266, -100, -24], "600 K": [-550, -353, -168, -48], "900 K": [-603, -406, -215, -70]}, "seebeck_coefficient_with_scattering_by_density_of_states_microvolt_per_K": {"300 K": [-412, -221, -71, -14], "600 K": [-503, -307, -129, -28], "900 K": [-555, -358, -172, -43]}, "conductivity_over_relaxation_time_1e18_per_ohm_m_s": {"300 K": [0.076, 0.76, 7.5, 69], "600 K": [0.075, 0.75, 7.4, 68], "900 K": [0.074, 0.74, 7.3, 68]}, "fermi_level_above_the_conduction_band_bottom_eV": {"300 K": [-0.07, -0.01, 0.09, 0.44], "600 K": [-0.2, -0.08, 0.07, 0.44], "900 K": [-0.35, -0.17, 0.04, 0.43]}, "conductivity_mass_in_electron_masses": {"300 K": [0.37, 0.37, 0.37, 0.41], "600 K": [0.38, 0.38, 0.38, 0.41], "900 K": [0.38, 0.38, 0.39, 0.41]}, "seebeck_mass_in_electron_masses": {"300 K": [0.77, 0.77, 0.78, 0.8], "600 K": [0.78, 0.78, 0.78, 0.8], "900 K": [0.78, 0.78, 0.78, 0.8]}, "highest_power_factor_over_relaxation_time_1e10_W_per_m_K2_s": {"300 K": 7.8, "600 K": 22, "900 K": 39}, "doping_at_that_power_factor_per_cm3": {"300 K": 6e+19, "600 K": 2e+20, "900 K": 3e+20}, "seebeck_coefficient_at_that_power_factor_microvolt_per_K": {"300 K": -130, "600 K": -131, "900 K": -134}, "gap_of_these_bands_eV": 4.55}, "structure": {"cell": {"a": 4.37}, "sites": [["Al", "4a", 0, 0, 0], ["N", "4c", 0.25, 0.25, 0.25]], "relaxed_in": "r²SCAN", "starting_structure": "a calculated one from the Materials Cloud three-dimensional crystals database, as copied in the data set Massive Atomic Diversity"}, "ground_state": {"method": "r²SCAN", "program": "dft", "energy_above_hull_meV_per_atom": 24, "magnetic_order": "none"}, "notes_on_the_results": {"notes": ["The bands are r²SCAN's, corrected by a fit to HSE06's own levels at 64 k-points. Near the edges the fit misses a point that is left out of it by about 1 meV, on average.", "The bands have a gap of 4.55 eV, against a gap of 3.93 eV in r²SCAN with spin–orbit coupling.", "Within 0.3 eV of their bottom, the conduction bands have minima at X (3 valleys). Valleys with a barrier of under 15 meV between them count as one.", "The remaining notes are on the crystal's structure and ground state.", "The crystal lies 24 meV per atom above another structure of this formula, a measured one (COD 9008860) in space group P6_3mc."], "on_the_method": {"known_error": "In our only tests with gaps over 1 eV in r²SCAN, on three oxides and TiCoSb, whose gaps reach 2.2 eV, it fell short of all 14 measured coefficients, typically by a third."}}, "run_times": {"this_property": ["r²SCAN+SOC single point with band energies, 5 runs (2 atoms, 432 k-points): from 4 s (bands at 15 k-points) to 6 s (bands at 143 k-points) on 4 vCPUs (AMD EPYC), summing to 25 s.", "Gaussian-process model of a hybrid's correction to the bands, 3 runs: 2 s each on 4 vCPUs (AMD EPYC), summing to 6 s.", "HSE06+SOC single point with band energies, 2 runs (2 atoms, 6×6×6 k-mesh, light settings): 9 s (bands at 28 k-points) and 9 s (bands at 20 k-points) on 16 vCPUs (AMD EPYC).", "BoltzTraP2, band interpolation and Boltzmann transport (2 atoms, 8 bands, 266 irreducible k-points): 13 s on 4 vCPUs (AMD EPYC).", "BoltzTraP2, band interpolation and search for valleys (2 atoms, 8 bands, 266 irreducible k-points): 10 s on 4 vCPUs (AMD EPYC).", "Together these used 8.4 vCPU-minutes."]}}